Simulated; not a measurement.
{"step": "Ni(tmeda)Cl2* + SiCl3* → Ni(tmeda)Cl* + SiCl4*", "abbreviations": {"tmeda": "tetramethylethylenediamine, C6H16N2"}, "face": "NiSi(010)", "about": "Part of a network of reactions for the thermal atomic layer deposition of NiSi on itself. The slab was cut from the crystal at rev-vdW-DF2's lattice (a = 5.156, b = 3.364, c = 5.600 Å), and is 6.7 Å thick, with its lowest 40% of atoms held and Ni and Si outermost. In rev-vdW-DF2 its surface energy is 16% above that of the lowest face that was tried, (111), at chemical potentials midway between those of the film's equilibria with its two neighbouring solids. In rev-vdW-DF2's tests of this slab with Cl, CO and an adatom, a finer k-mesh than the energies' moved an energy of adsorption by up to 0.01 eV (0.9%), a wider cell (where the site was the same) by 0.05 eV (3.9%), and more held layers by 0.03 eV (2.3%), where the percentages are of those energies' mean size. Large adsorbates in the wide cell also shift the top atoms sideways, by up to 0.5 Å, which those tests don't cover. ", "method": "Plane-wave PAW DFT in our DFT code. rev-vdW-DF2 made the structures and vibrations, from starts that learned potentials proposed, and r²SCAN+rVV10, optB88-vdW and RPBE are single points on those structures. optB88-vdW is close kin to rev-vdW-DF2, so their agreement shows little, and RPBE has no dispersion, so it binds large fragments too weakly. A star marks what is adsorbed. Each fragment is alone in its cell on a clean face, where a film that grows is crowded and rough. Energies are electronic, with no zero-point energy unless they say so. The slab is Ni60Si60, with its lowest 48 atoms held, in a cell of 1.73 nm² by 25 Å, with a dipole correction. Its k-mesh is 2×2 shifted for structures and 3×3 shifted for energies, which are extrapolated from a Gaussian smearing of 0.2 eV. Each energy had a search for lower electronic states. rev-vdW-DF2's also tested for a magnet, and the other methods have spin only where it found one. Wavenumbers are with the slab held still, so by the reduced mass the stretch of a bond to one of its atoms is too low, by up to about half where that atom is much the lighter. Reactants and products are each at their lowest found, and apart, from runs that aren't among those timed here. For a metal complex that any cycle doses, a whole silane, H2, O2, O3 and N2O, that is only among the forms in which it lands from the gas. Atoms count as bonded within 1.22 times the sum of their covalent radii plus 0.1 Å, and hollows of different stacking aren't told apart.", "search": "The learned potential PET-MAD began 36 scans and 80 guesses with the bonds half made, and refined the lowest. Another learned potential climbed from 32 copies of the lowest tops. DFT tried 1 of the lowest paths, and a lower one may exist. Moves between sites and conformers are taken to be faster than the step. One calculator jumped between all these structures, which is the likely cause of any warning on its trajectory's energy.", "known_errors": ["Against 15 barriers of small molecules on Ru, Rh, Ir and NiAl, derived from measurements (three are those of functionals that match molecular beams, one of them RPBE), the mean absolute error was 0.41 eV (46% of the mean size) in rev-vdW-DF2, 0.50 (55%) in r²SCAN+rVV10, 0.35 (39%) in optB88-vdW and 0.16 (18%) in RPBE. On average rev-vdW-DF2 put the 7 from the gas 0.56 eV (77%) too low, the 5 splittings on the surface 0.29 eV (31%) too low and the 3 recombinations 0.28 eV (22%) too high. In rev-vdW-DF2, 29 differences between them of over 0.2 eV (0.87 on average) were 58% off, and 86% had the right sign. So rev-vdW-DF2 missed our pass mark (0.2 eV and 25%, with differences under 50% off and 85% right in sign). RPBE met it. Trends between faces are barely tested. No measured case had a halogen, a precursor or a large ligand, or was on Mo or a silicide.", "In all 26 whole reactions that were checked against tabulated enthalpies (of metal halides, carbonyls and RuO₄), all four methods put the way from the gaseous precursor to the film too far uphill, by a mean 1.6 to 1.9 eV a molecule (47% to 57% of the mean size). Their spread doesn't show this error, and how it's shared among the steps is unknown.", "A random 162 steps were searched again on PET-MAD alone, about three times as hard and from another seed. In rev-vdW-DF2 its top was over 0.1 eV lower (about 14% of a typical barrier) in 24, and that much higher in 11. Only 10 of the lower ones were converged saddles that lead to the products, and those were at most 0.5 eV lower.", "As a test of the program alone, VASP made r²SCAN+rVV10 single points on the same structures for 1099 steps of smaller fragments without spin. Its barriers differed from our DFT code's by a mean 0.004 eV (0.6% of their mean size), and by at most 0.03."], "outcome": "The top is a saddle that was converged on DFT's forces, with a negative curvature along its mode. DFT relaxations from its two sides gave the structures before and after it. Those could stop at 0.05 eV/Å, so either may be a shelf and no true minimum.", "top_above_the_reactants_eV": {"r²SCAN+rVV10": 1.88, "optB88-vdW": 1.49, "RPBE": 1.73}, "reaction_energy_eV": {"rev-vdW-DF2": 0.55, "r²SCAN+rVV10": 0.64, "optB88-vdW": 0.5, "RPBE": 0.14, "range": "0.50 eV, 109% of their mean size (0.14 eV without RPBE)", "signs": "agree"}, "rates": {"about": "By transition-state theory, at kT/h over the highest in free energy of the top and the two sides, with no tunnelling, diffusion or count of equivalent paths. Where two fragments meet, a constant is per site, and is to be multiplied by both coverages. The adsorbate's atoms vibrate harmonically on a rigid slab, with imaginary modes and those under 50 cm⁻¹ raised to that, which understates the entropy of what is loosely bound.", "°C": [200, 300, 400], "forward": {"rev-vdW-DF2_zero_point_change_to_the_top_eV": 0.0, "rev-vdW-DF2_prefactor_over_the_top_at_300_°C_per_s": "3.1e+12", "log10_rate_constant_per_s": {"rev-vdW-DF2": [-4.3, -1.4, 0.7], "r²SCAN+rVV10": [-7.5, -4.0, -1.5], "optB88-vdW": [-3.4, -0.6, 1.4], "RPBE": [-5.9, -2.6, -0.4], "range": [4.1, 3.4, 2.9], "range_without_RPBE": [4.1, 3.4, 2.9]}}, "backward": {"rev-vdW-DF2_zero_point_change_to_the_top_eV": -0.01, "rev-vdW-DF2_prefactor_over_the_top_at_300_°C_per_s": "7.8e+11", "log10_rate_constant_per_s": {"rev-vdW-DF2": [1.0, 2.9, 4.3], "r²SCAN+rVV10": [-1.2, 1.1, 2.7], "optB88-vdW": [1.4, 3.2, 4.5], "RPBE": [-4.9, -2.0, 0.1], "range": [6.3, 5.2, 4.4], "range_without_RPBE": [2.6, 2.1, 1.8]}}}, "in_rev-vdW-DF2": {"apart": {"Ni(tmeda)Cl2*": "Ni to 2 Si; Cl to 1 Ni (×2)", "SiCl3*": "Si to 1 Si; Cl to 1 Ni", "Ni(tmeda)Cl*": "Ni to 2 Si; Cl to 1 Ni", "SiCl4*": "no bond to the slab"}, "along_the_path": {"before": {"eV_against_the_top_on_the_structures_mesh": -1.49, "parting_Ni1–Cl26_Å": 2.21, "forming_Cl26–Si29_Å": 3.83, "bonded": "Ni to 2 Si; Cl to 1 Ni (×3); Si to 1 Si"}, "top": {"eV_against_the_top_on_the_structures_mesh": 0.0, "parting_Ni1–Cl26_Å": 2.73, "forming_Cl26–Si29_Å": 2.23, "bonded": "Ni to 2 Si; Cl to 1 Ni; Cl to 2 Ni"}, "after": {"eV_against_the_top_on_the_structures_mesh": -1.15, "parting_Ni1–Cl26_Å": 5.5, "forming_Cl26–Si29_Å": 2.04, "bonded": "Ni to 2 Si; Cl to 1 Ni"}}, "at_the_top": {"bonds_to_the_slab_Å": {"Ni1–Si(s)": [2.31, 2.32], "Cl26–Ni(s)": [2.38], "Cl27–Ni(s)": [2.29, 2.47]}, "own_bonds_Å": {"Ni1–N6": 2.23, "C2–N6": 1.48, "N6–C7": 1.48, "N6–C11": 1.49, "C11–C14": 1.52, "Ni1–N17": 2.18, "C14–N17": 1.49, "N17–C18": 1.48, "N17–C22": 1.48, "Ni1–Cl27": 2.48, "Cl26–Si29": 2.23, "Cl28–Si29": 2.08, "Si29–Cl30": 2.11, "Si29–Cl31": 2.07}, "bader_charge_e": -0.48, "bader_charges_e": {"Ni1": 0.25, "C2": 0.29, "N6": -0.93, "C7": 0.3, "C11": 0.3, "C14": 0.3, "N17": -0.93, "C18": 0.29, "C22": 0.29, "Cl26": -0.66, "Cl27": -0.53, "Cl28": -0.72, "Si29": 2.44, "Cl30": -0.73, "Cl31": -0.73}, "work_function_eV": {"clean": 5.02, "with_it": 4.16}, "d_band_centre_of_the_bonded_atoms_when_clean_eV": -1.77, "largest_move_of_a_slab_atom_Å": 0.28, "wavenumbers_cm-1": "91i 11 18 40 53 61 70 76 83 85 94 107 123 127 139 149 161 172 188 196 202 218 227 235 245 255 260 268 280 288 319 336 376 379 425 444 445 473 474 499 533 571 759 783 911 937 983 984 997 1021 1044 1081 1082 1097 1143 1164 1184 1223 1223 1264 1270 1332 1368 1385 1390 1410 1418 1424 1429 1432 1432 1441 1443 1451 1453 1456 1458 2888 2896 2899 2900 2903 2907 2983 2988 2988 2989 2993 3012 3052 3067 3074 3076", "structure_Å": "Ni1 0.00 0.00 1.95; C2 -1.95 -1.94 3.53; H3 -2.62 -2.00 2.66; H4 -1.16 -2.69 3.42; H5 -2.53 -2.16 4.44; N6 -1.38 -0.58 3.60; C7 -2.53 0.34 3.79; H8 -2.20 1.36 3.99; H9 -3.15 -0.02 4.63; H10 -3.14 0.34 2.87; C11 -0.47 -0.48 4.77; H12 0.14 -1.40 4.80; H13 -1.05 -0.45 5.71; C14 0.42 0.75 4.68; H15 -0.18 1.66 4.56; H16 1.00 0.86 5.62; N17 1.35 0.66 3.52; C18 1.92 2.00 3.25; H19 2.45 2.38 4.14; H20 1.13 2.71 2.96; H21 2.65 1.92 2.42; C22 2.50 -0.22 3.86; H23 3.09 -0.40 2.95; H24 3.14 0.28 4.61; H25 2.16 -1.17 4.26; Cl26 1.05 -2.50 2.28; Cl27 -1.05 2.25 1.90; Cl28 1.41 -6.23 3.01; Si29 2.09 -4.27 3.14; Cl30 1.50 -3.83 5.12; Cl31 4.15 -4.11 3.28; Si(s) -1.43 -0.36 0.16; Si(s) 1.48 0.12 0.17; Ni(s) 1.64 -2.21 0.00; Ni(s) -0.40 3.28 -0.04; Ni(s) -2.56 1.81 0.00"}}, "notes": ["SiCl4* is taken as it lands from the gas, with no full bond from its Si to the slab. A form with one may be much lower, and may be the one in which it lands on another face.", "Whatever has over nine atoms other than H is in a wider cell than the rest. Each energy is taken against its own cell's clean slab."], "run_times": ["a search for a fragment's poses with the learned potential PET-MAD (147 atoms): 2,818 s on 16 vCPUs (AMD EPYC).", "a search for a step's saddles with the learned potential PET-MAD (151 atoms): 6,188 s on 16 vCPUs (Intel Xeon).", "rev-vdW-DF2 search for a saddle and its ends in our DFT code, with the learned potential PET-MAD choosing the steps, 2 runs (151 atoms): 2,879 to 6,383 s each on 16 vCPUs (Intel Xeon).", "rev-vdW-DF2 relaxation of a slab in our DFT code (120 atoms): 128 s on 16 vCPUs (Intel Xeon).", "rev-vdW-DF2 single point on a slab in our DFT code, with a search for lower electronic states, 3 runs (120 to 151 atoms): 95 to 1,342 s each on 16 vCPUs (Intel Xeon).", "r²SCAN+rVV10 single point on a slab in our DFT code, with a search for lower electronic states, 2 runs (120 to 151 atoms): 472 to 486 s each on 16 vCPUs (Intel Xeon).", "optB88-vdW single point on a slab in our DFT code, with a search for lower electronic states, 2 runs (120 to 151 atoms): 124 to 365 s each on 16 vCPUs (AMD EPYC, Intel Xeon).", "RPBE single point on a slab in our DFT code, with a search for lower electronic states, 2 runs (120 to 151 atoms): 119 to 198 s each on 16 vCPUs (Intel Xeon).", "searches for saddles and their ends with a learned potential, and not DFT (151 atoms): 45 s on one shared H100.", "rev-vdW-DF2 force constants of an adsorbate by finite differences in our DFT code, 6 runs (151 atoms): 1,049 to 2,332 s each on 16 vCPUs (AMD EPYC, Intel Xeon)."]}